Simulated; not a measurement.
{"formula": "SiO2", "space_group": "P-1", "property": "surface energy and band edges", "of": {"face": "(0 0 1)", "termination": "O, with Si at 1.25 Å beneath it as cut"}, "method": {"name": "r²SCAN on a slab, with HSE06 for the band edges that are marked so", "program": "dft", "known_error": "In our tests on ten faces, ionisation energies were on average 0.4 eV off in HSE06 and 0.8 in r²SCAN, and up to 1.1 and 1.7 too low (MgO), and seven faces' affinities 0.3 and 0.4 eV off on average, and up to 0.9 and 1.2; the surface energy is untested."}, "notes": ["The cut parts groups that share a corner in the crystal, and leaves the bridging O on only one of them. Such a face may bond again in a way that wasn't found, and lie much lower.", "The band edges are the crystal's own, and leave out the face's states in the gap.", "The cut breaks 3.2 Si–O (1.62 Å) bonds per nm², for the two new faces together.", "The slab is bare and stoichiometric. A learned potential (PET-OMat) chose its cut and starting positions, from which r²SCAN relaxed it, with its middle held. A reconstruction may have been missed.", "The remaining notes are on the crystal's structure and ground state.", "The gap in r²SCAN is typically 20 to 30% too narrow, by our tests."], "caution": "Some of these results are doubtful; see the notes after them.", "values": {"surface_energy_J_per_m2": 1.3, "ionisation_energy_eV": 10.64, "electron_affinity_eV": 4.05, "ionisation_energy_hse06_eV": 11.55, "electron_affinity_hse06_eV": 3.88, "gap_at_face_eV": 2.76, "filled_surface_states_above_valence_top_eV": 3.24, "empty_surface_states_below_conduction_bottom_eV": 0.58, "tensile_surface_stress_averaged_over_directions_N_per_m": -0.1, "outer_atoms_move_out_from_slab_middle_A": {"O": 0.14}}, "measured": ["Measured on SiO2 (amorphous): electron affinity 0.9 eV (300 K, approximate).", "Measured on SiO2 (phase not stated): electron affinity 0.9 eV.", "Measured on SiO2 (amorphous): ionisation energy 9.4 eV.", "Measured on SiO2 (amorphous): mean surface energy 0.259 J/m² (296 K, heat of solution).", "Measured on SiO2 (amorphous): mean surface energy 0.26 J/m² (siloxane (Si-O-Si) surface).", "Measured on SiO2 (phase not stated): mean surface energy 0.287 J/m² (surface free energy in vacuo)."], "structure": {"cell": {"a": 5.032, "b": 12.697, "c": 14.832, "alpha": 103.11, "beta": 91.11, "gamma": 100.7}, "sites": [["Si", "2i", 0.1125, 0.097, 0.1444], ["Si", "2i", 0.1384, 0.1469, 0.9427], ["Si", "2i", 0.2225, 0.5282, 0.3913], ["Si", "2i", 0.2284, 0.5822, 0.8704], ["Si", "2i", 0.2994, 0.7154, 0.0724], ["Si", "2i", 0.3289, 0.7824, 0.7717], ["Si", "2i", 0.341, 0.5578, 0.1988], ["Si", "2i", 0.3392, 0.6112, 0.5965], ["O", "2i", 0.0174, 0.7586, 0.0744], ["O", "2i", 0.0179, 0.0318, 0.8704], ["O", "2i", 0.0524, 0.8291, 0.7829], ["O", "2i", 0.0946, 0.4584, 0.1505], ["O", "2i", 0.0992, 0.5223, 0.6245], ["O", "2i", 0.1011, 0.1331, 0.0473], ["O", "2i", 0.2873, 0.6168, 0.49], ["O", "2i", 0.2972, 0.617, 0.9812], ["O", "2i", 0.3173, 0.5885, 0.3098], ["O", "2i", 0.3343, 0.6674, 0.1625], ["O", "2i", 0.331, 0.6876, 0.828], ["O", "2i", 0.3533, 0.7319, 0.6627], ["O", "2i", 0.3768, 0.427, 0.3903], ["O", "2i", 0.3778, 0.4828, 0.8253], ["O", "2i", 0.4203, 0.1178, 0.1867], ["O", "2i", 0.4558, 0.1826, 0.9276]], "relaxed_in": "r²SCAN", "starting_structure": "a calculated one from the Materials Project", "slab": {"atoms": 96, "thickness_A": 28.8, "surface_cell": {"a": 5.03, "b": 12.7, "gamma": 100.7}}}, "ground_state": {"method": "r²SCAN", "program": "dft", "energy_above_hull_meV_per_atom": 16, "magnetic_order": "none"}, "notes_on_the_results": {"notes": ["The face's states suggest that broken Si–O bonds are left dangling, and a face that rebonds can have a far lower energy and other band edges.", "The gap is wider than any in our tests, so the band edges may be off by more than in those.", "Another cut of this face gives 1.3 J/m².", "The remaining notes are on the crystal's structure and ground state.", "The crystal lies 16 meV per atom above another structure of this formula, a measured one (COD 9005017) in space group P3_221."]}, "run_times": {"this_property": ["The learned potential PET-OMat, first guess at the structure, which DFT may not use (48 atoms): 20 s on 4 vCPUs (Intel Xeon).", "The learned potential PET-OMat, screening and relaxations of candidate slabs, 4 runs: from 4.0 min (at most 128 atoms, 1 face) to 17 min (at most 200 atoms, 6 faces) on 16 vCPUs, summing to 42 min.", "r²SCAN relaxation in a fixed cell, 7 runs (cell with vacuum): from 20 s (48 atoms, 8 k-points, 5 steps) to 2.7 min (96 atoms, 8 k-points, 7 steps) on 16 vCPUs, summing to 6.9 min.", "r²SCAN single point, 16 runs: from 9 s (48 atoms, 16 k-points) to 4.0 min (48 atoms, 264 k-points) on 16 vCPUs, summing to 12 min.", "r²SCAN single point with band energies, 5 runs: from 7 s (48 atoms, 8 k-points, bands at 1 k-point) to 1.9 min (96 atoms, 8 k-points, bands at 22 k-points, cell with vacuum) on 16 vCPUs, summing to 4.9 min.", "HSE06 single point (48 atoms, 8 k-points): 38 s on 32 vCPUs (Intel Xeon).", "HSE06 single point, 3 runs (48 atoms, 3 k-points, cell with vacuum): 26 to 34 s each on 16 vCPUs (AMD EPYC), summing to 93 s.", "Together these used 18 vCPU-hours.", "These runs were for 5 cuts of its faces together."]}}